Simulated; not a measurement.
{"formula": "KNaPaBr6", "space_group": "P-31c", "property": "magnetic ground state among collinear orders", "method": {"name": "r²SCAN+rVV10", "program": "dft", "known_error": "On compounds of Ce, Yb and the actinides in our tests, it told rightly whether a magnet has a net moment or is an antiferromagnet in 29 of 41, and gave moments to 30 of 43 that have no magnetic order. Its competing phases and elements may have used any of our builds. Put on one zero, their energies agreed within 0.13 meV per atom in nine of ten, but about one magnetic run in fifty ended in another state."}, "notes": ["The moments are spins alone, and a site's is that within a sphere whose radius is about 0.4 of its atom's shortest bond.", "The values with spin–orbit coupling rest on a further run, with no atom moved and the spins started along c. All the others leave it out.", "Few compounds of Pa have been made, so a missing competing phase is likelier than usual.", "A partly filled 5f shell has several states in r²SCAN, and a calculation can end in one that is up to 0.1 eV per atom above the lowest, with another gap and another ranking of the magnetic orders.", "The moments on protactinium are the spins alone, without the orbital moment, which opposes the spin and is usually as large or larger. The real moments on protactinium, and their order, may be quite different, or they may vanish.", "r²SCAN puts the filled 5f levels of protactinium too high and the empty ones too low, so the real gap may be much wider than r²SCAN's, as it was by 1.5 to 2 eV in our tests of three dioxides.", "With spin–orbit coupling a gap in r²SCAN+rVV10 is usually too narrow, so it needn't be nearer the real one than the gap without."], "caution": "Some of these results are doubtful; see the notes after them.", "values": {"magnetic_order": "ferromagnetic", "kind_of_order_is_decided_in_this_method": false, "net_moment_μB_per_formula_unit": 1.0, "magnetisation_T": 0.036, "site_moments_μB": {"Pa": 0.97}, "with_spin_orbit": {"sizes_of_spin_moments_μB": {"Pa": 0.9}, "net_spin_moment_μB_per_formula_unit": 0.94}, "without_it_on_the_same_k_points": {"sizes_of_spin_moments_μB": {"Pa": 0.97}, "net_spin_moment_μB_per_formula_unit": 1.0}}, "structure": {"cell": {"a": 7.414, "c": 13.576}, "sites": [["K", "2b", 0, 0, 0], ["Na", "2c", "1/3", "2/3", 0.25], ["Pa", "2d", "2/3", "1/3", 0.25], ["Br", "12i", 0.013, 0.3703, 0.6305]], "relaxed_in": "r²SCAN+rVV10", "starting_structure": "a calculated one from the Alexandria database"}, "ground_state": {"method": "r²SCAN+rVV10", "program": "dft", "energy_above_hull_meV_per_atom": 16}, "notes_on_the_results": {"notes": ["The magnetic order is undecided, since the lowest states are too close to rank with confidence. One of them has opposed spins and no net moment, and the values are for another. The spins lie 7.4 Å or more apart and hardly couple, so they would be paramagnetic at all but the lowest temperatures.", "This is the lowest state found from seven collinear starts. With the full k-points, and relaxed only where that promised a gain, the best other state, in which the share of Pa–Pa pairs that are opposed is none at 7.41 Å and all at 8.02 Å, lies within 0.1 meV per Pa of it."]}}